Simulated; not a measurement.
{"formula": "SmMoO4Cl", "space_group": "C2/m", "property": "vacancy", "of": {"defect": "Mo vacancy", "charge": 0}, "method": {"name": "r²SCAN supercell, relaxed in a fixed cell", "program": "our DFT code", "known_error": "In 25 pure metals the vacancy's energy was 0.3 eV from the measured one on average and up to 1.1 eV off, and five vacancies other than O's in compounds with a gap were 0.2 to 1.1 eV too low; no alloy or metallic compound was checked, and of magnetic compounds only two oxides, whose O vacancies were 0.3 and 0.9 eV too high."}, "notes": ["It is in a supercell of 84 atoms that repeats every 10.4 Å.", "The 4f electrons of Sm are held in the core, so a vacancy's electrons or holes can't change their number here. If they do in the real crystal, the vacancy takes less energy.", "In the compound the chemical potential of Mo is at most its element's, and wherever it is lower, the vacancy costs less by as much.", "Only the neutral defect was calculated, though in a crystal with a gap a charged one may cost less.", "The remaining notes are on the crystal's structure and ground state.", "Sm is calculated as trivalent, with its 4f electrons held in the core, so their moment and levels are left out. Its PAW file is pslibrary's, regenerated with an added f projector that was set by agreement with VASP.", "Sm's empty 4f level may really lie below the conduction band, and narrow the gap.", "The gap in r²SCAN is usually too narrow, unless a real 4f level lies inside it."], "caution": "Some of these results are doubtful; see the notes after them.", "values": {"formation_energy_with_its_atom_put_in_its_element_eV": 11.73, "element_as": "bcc Mo (space group Im-3m)", "change_of_net_moment_without_4f_moments_muB": 0.0}, "structure": {"cell": {"a": 10.383, "b": 7.38, "c": 6.918, "beta": 106.84}, "sites": [["Sm", "4i", 0.2229, 0, 0.1125], ["Mo", "4i", 0.3626, 0, 0.7324], ["O", "4i", 0.2947, 0, 0.4709], ["O", "4i", 0.4617, 0, 0.2053], ["O", "8j", 0.1969, 0.3142, 0.1513], ["Cl", "4i", 0.0104, 0, 0.7621]], "relaxed_in": "r²SCAN", "starting_structure": "a calculated one from the Materials Project"}, "ground_state": {"method": "r²SCAN", "program": "our DFT code", "energy_above_hull_meV_per_atom": 0, "magnetic_order_without_4f_moments": "none"}, "notes_on_the_results": {"notes": ["Those differ slightly, which adds to the error of any difference between the runs, and can by itself fail a check.", "With no atom moved, it would take 22.68 eV in a run without spin, and perhaps far less with spin.", "Relaxing moves the nearest atoms: 4 O by between 1.13 Å inwards and 0.09 Å outwards. That counts only the distance from the site, and the whole move is up to 1.69 Å. The distances that shorten by 0.4 Å or more, to under 3.6 Å, are 3 O–O from 2.90 to 1.42 Å, 1 O–Sm from 4.44 to 3.17 Å, 1 O–Sm from 4.71 to 3.19 Å, 2 O–Sm from 4.72 to 3.41 Å, 2 O–O from 2.92 to 2.27 Å, 1 Cl–O from 4.03 to 3.38 Å and 1 more, which may include new bonds.", "The crystal's gap in r²SCAN is 3.07 eV, and the vacancy leaves 2.0 electrons in it, about 0.4 eV above the valence band, and 2.0 electrons in it, about 0.9 eV above the valence band.", "A learned potential (PET-OMat) gave DFT its first guess. It also pushed the atoms around this vacancy to look for other minima, and the lowest that it reached in that way led DFT to the form that counts. Such a search can miss a still lower one. Nine further starting structures for DFT had a new bond or two between the vacancy's anions, or one anion moved into the empty site. Those gave no clearly lower form. Also relaxed: the same site from a starting structure with an anion in the empty site, 0.77 eV higher (its largest move is O's 2.13 Å, its shortest new contact is O–O at 1.28 Å and its highest filled level lies about 0.4 eV above the valence band); the same site from a starting structure with bonded anions, 0.87 eV higher (its largest move is O's 1.49 Å, its shortest new contact is O–O at 1.20 Å and its highest filled level lies about 1.0 eV above the valence band); the same site from its first guess, 1.23 eV higher (its largest move is O's 1.90 Å and its shortest new contact is O–O at 1.22 Å); the same site from a starting structure with an anion in the empty site, 1.50 eV higher."]}, "run_times": {"this_property": ["The learned potential PET-OMat, relaxations of a supercell with a vacancy (83 atoms, 1 defect position): 2.4 min on 16 vCPUs (AMD EPYC).", "Our DFT code, r²SCAN relaxation in a fixed cell, 22 runs (5 k-points): from 36 s (83 atoms, spin-polarised, 2 steps) to 6.1 min (83 atoms, spin-polarised, 28 steps) on 16 vCPUs (AMD EPYC), summing to 37 min.", "Our DFT code, r²SCAN single point, 26 runs (83 atoms): from 22 s (5 k-points) to 64 s (5 k-points, spin-polarised) on 16 vCPUs, summing to 18 min.", "Our DFT code, r²SCAN single point, 2 runs (14 atoms): 11 s (30 k-points) and 12 s (72 k-points) on 4 vCPUs (AMD EPYC).", "Our DFT code, r²SCAN single point, 3 runs (83 atoms, 5 k-points, spin-polarised): 2.3 to 2.6 min each on 16 vCPUs (AMD EPYC), summing to 7.2 min.", "Together these used 17 vCPU-hours.", "Its runs, timed or not, include those on the perfect crystal, but not any shared ones behind its element's energy."]}}